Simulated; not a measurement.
{"material": "amorphous SiO₂/largely crystalline HfO₂ with an oxide layer of 50% Li and 50% Sr", "family": "dipole layers between amorphous silica and largely crystalline hafnia", "design": {"dopant": "Sr", "codopant": "Li", "share": 50}, "added_cations_1e14_per_cm2": {"Li": 3.63, "Sr": 3.63}, "method": "Learned potentials made this structure. NEP89 quenched the two films, and PET-MAD relaxed them, and then, with every mass set to 25 u, melted the middle of the stack at 5000 K, held it at 3200 K for 4.5 ps, cooled it to 1400 K in 9 ps and then to 100 K, and relaxed it. r²SCAN at 500 eV (PAW, Γ point, dipole correction) then relaxed it for up to 12 steps, towards 0.12 eV/Å. Atoms tagged 0 stayed where the potentials put them, and those tagged 2 moved as one body. The undoped stacks' and crystalline oxides' values were calculated beforehand in the DFT code, with the same PAW files. A threshold shift is the vacuum step of a blank, which is the same stack with a layer of HfO₂, less this stack's.", "check_against_measurements": "This method missed its check: for six elements, differences between mean shifts were 0.32 V off, where 0.25 was allowed and predicting no change gives 0.44. That supports a large change's direction, and not its size. The other quantities are unchecked. No measured shift was compared for Li. Measured with Sr alone, in other stacks: the most negative of five caps of unknown dose (Kirsch et al., Applied Physics Letters, 2008), whose shifts were 0.25 to 0.6 V in size (Sivasubramani et al., VLSI Symposium 2007).", "limits": "There is no silicon channel, gate metal or fixed charge, and the layer was put at the interface by hand. The potentials have no explicit long-range electrostatics. PET-MAD's energies favour large dipoles more than r²SCAN's do, so it probably exaggerates differences between layers. The slab's free faces can set its gap. The melt's height is fixed by an assumed volume for each oxide, which the added thickness mostly repeats.", "note": "This is one small glass. Its step scatters from glass to glass by 0.6 to 1.2 V, depending on the layer, so only the mean of many is a prediction. A state's shares are as the DFT code divides it among the atoms, and another division would give other shares.", "zero_of_the_shifts": "The blank only adds HfO₂ to HfO₂, which should shift nothing, yet its vacuum step lies 0.26 ± 0.05 V from that of the stack with no layer, for an unknown cause. So the zero of these shifts is unsure by about that much, and those from the blank were mostly more negative than the measured ones.", "threshold_shift_of_all_cells_V": {"mean": -0.884, "standard_error": 0.082, "cells": 128, "mean_from_the_stack_with_no_layer": -0.619}, "r2SCAN": {"vacuum_step_hafnia_less_silica_eV": -0.292, "slab_gap_eV": 4.367, "highest_filled_state_shares": {"O": 0.93, "Si": 0.0, "Hf": 0.05, "Sr": 0.01, "Li": 0.01}, "lowest_empty_state_shares": {"O": 0.68, "Si": 0.21, "Hf": 0.03, "Sr": 0.05, "Li": 0.04}, "threshold_shift_V": -0.659, "largest_force_left_eV_per_angstrom": 0.164, "dopants": {"Li": {"effective_coordination_number": 2.85, "oxygen_bond_angstrom": 1.968, "share_of_its_oxygens_on_Si": 0.7, "share_of_its_oxygens_on_Hf": 0.4}, "Sr": {"effective_coordination_number": 5.42, "oxygen_bond_angstrom": 2.541, "share_of_its_oxygens_on_Si": 0.55, "share_of_its_oxygens_on_Hf": 0.55}}, "Si_O_Si_bridges": 44, "oxygens_on_one_Si": 8, "O_O_bonds": 0}, "structure_from_the_learned_potentials": {"cell_angstrom": [10.5, 10.5, 28.0], "elements": "O O O O Si O O Si O O O Si O O Si O O Si O O O O O O O O O O Si O Si O Si O O Si O Si O O O O Si O Si O O Si O O Si Si Si O O Si O O O O O Si Si O Si Si O Si Si Si O O O O O O O O O O Hf Hf Hf Hf Hf O Hf O O Hf Hf O O O O O O O O Hf O O O Hf Hf O Hf O O Hf Hf O Hf O O Hf O O O O O O Hf O O Hf Hf Hf O O Hf Hf Hf O Hf O O O O O O O O O Sr O O Sr O Sr Li O Li O Li Sr Li O", "tags": "01000010101100001000110010110110011101110110101010101000111111100011011021212121222121112212122222112212122111122221211112211211211122221111122111111111111111", "positions_angstrom": [[1.927, 1.31, 7.646], [7.02, 1.83, 13.791], [3.949, 4.829, 5.874], [0.362, 1.265, 5.525], [1.901, 1.433, 6.013], [4.692, 8.739, 5.39], [7.407, 7.998, 10.143], [2.369, 4.428, 6.004], [9.962, 3.881, 11.683], [0.579, 6.617, 7.448], [1.78, 4.805, 11.605], [3.142, 5.27, 12.32], [9.398, 4.539, 7.225], [5.057, 4.369, 8.075], [8.849, 8.543, 6.07], [2.846, 0.21, 5.498], [0.243, 9.391, 12.06], [0.757, 1.27, 8.762], [10.086, 7.746, 5.349], [2.122, 8.178, 5.869], [5.976, 9.888, 14.338], [7.522, 6.289, 12.152], [7.41, 8.107, 5.437], [7.438, 3.297, 8.451], [5.655, 2.576, 10.123], [5.612, 6.641, 6.684], [4.67, 7.981, 9.551], [2.2, 8.254, 10.691], [5.364, 5.053, 6.644], [1.598, 2.32, 12.484], [3.257, 2.304, 12.604], [6.166, 9.104, 7.508], [8.04, 3.655, 6.974], [9.785, 1.35, 12.05], [0.315, 5.188, 9.567], [8.77, 7.717, 9.17], [9.86, 1.13, 7.957], [9.795, 10.463, 12.925], [3.759, 1.39, 11.353], [0.679, 2.393, 9.918], [2.357, 2.89, 5.451], [10.089, 8.273, 9.878], [7.332, 6.282, 10.582], [6.804, 4.389, 6.163], [0.299, 2.487, 11.501], [1.598, 4.3, 7.46], [4.516, 8.541, 12.09], [5.981, 8.136, 6.201], [6.2, 0.413, 11.771], [1.528, 5.65, 5.25], [5.213, 1.129, 10.699], [9.491, 1.085, 6.37], [6.099, 3.824, 9.211], [8.904, 10.156, 5.919], [3.611, 9.394, 7.696], [0.962, 7.053, 5.931], [3.892, 3.816, 12.528], [8.524, 6.119, 9.423], [10.367, 6.523, 12.07], [1.027, 10.41, 9.65], [6.318, 5.099, 10.181], [6.838, 0.321, 13.346], [3.775, 7.768, 10.924], [8.875, 8.168, 7.644], [4.966, 9.235, 8.587], [0.256, 5.11, 7.963], [3.869, 6.167, 11.167], [0.296, 5.269, 11.204], [3.306, 9.262, 6.097], [0.819, 9.084, 10.539], [5.195, 0.058, 9.482], [8.444, 2.309, 6.15], [2.708, 6.657, 22.688], [2.688, 0.213, 19.031], [2.704, 1.408, 22.691], [3.515, 2.531, 16.826], [6.206, 9.097, 22.747], [0.754, 3.026, 17.437], [4.453, 1.447, 20.737], [8.243, 9.932, 12.939], [9.707, 5.286, 21.217], [4.457, 2.701, 22.321], [0.958, 7.949, 22.319], [9.796, 4.454, 16.926], [7.955, 7.95, 22.318], [5.99, 2.672, 18.285], [0.968, 6.916, 18.548], [9.72, 0.542, 19.002], [7.956, 1.45, 20.736], [0.957, 2.699, 22.319], [1.126, 1.512, 18.686], [2.707, 9.098, 22.75], [2.934, 9.078, 15.137], [0.958, 4.171, 20.931], [0.952, 1.449, 20.735], [2.707, 3.849, 22.748], [9.705, 6.654, 22.689], [7.954, 6.7, 20.734], [4.967, 7.886, 16.811], [2.636, 9.4, 17.019], [6.205, 6.656, 22.689], [9.707, 3.845, 22.742], [2.794, 7.964, 18.438], [2.709, 0.036, 21.222], [9.686, 9.52, 17.421], [6.206, 1.408, 22.691], [6.206, 5.286, 21.218], [8.383, 3.191, 17.688], [9.767, 5.61, 19.006], [8.033, 6.923, 18.607], [4.304, 1.542, 18.462], [7.956, 9.423, 20.931], [6.206, 0.036, 21.221], [9.707, 9.094, 22.742], [6.207, 3.848, 22.746], [7.756, 1.565, 18.606], [4.454, 6.698, 20.732], [1.007, 0.257, 17.054], [4.456, 0.0, 17.068], [2.721, 2.818, 19.157], [9.889, 3.895, 15.109], [4.456, 4.171, 20.931], [4.456, 7.948, 22.319], [8.064, 5.66, 16.976], [6.282, 4.121, 15.31], [7.957, 2.701, 22.319], [6.247, 9.382, 17.4], [6.454, 4.347, 17.182], [4.456, 9.421, 20.932], [2.67, 5.578, 19.137], [2.653, 4.164, 17.63], [4.574, 6.807, 18.528], [9.708, 0.036, 21.219], [0.96, 9.422, 20.932], [2.707, 5.286, 21.218], [7.956, 4.172, 20.93], [6.139, 0.254, 19.057], [8.045, 8.318, 17.034], [6.333, 5.568, 19.026], [9.762, 8.212, 18.934], [1.129, 5.538, 17.028], [9.707, 1.404, 22.692], [0.956, 6.697, 20.734], [4.454, 5.158, 17.295], [1.169, 1.926, 15.087], [7.925, 0.272, 17.12], [0.72, 8.234, 16.838], [8.01, 4.02, 13.566], [3.59, 1.7, 14.036], [1.194, 7.766, 14.086], [4.206, 0.055, 14.729], [10.43, 10.474, 14.377], [8.896, 7.612, 12.202], [6.272, 8.09, 18.937], [5.339, 2.625, 14.637], [4.89, 7.608, 14.314], [6.157, 9.041, 11.273], [2.982, 6.144, 13.652]]}, "structure_after_r2SCAN": {"cell_angstrom": [10.5, 10.5, 28.0], "elements": "O O O O Si O O Si O O O Si O O Si O O Si O O O O O O O O O O Si O Si O Si O O Si O Si O O O O Si O Si O O Si O O Si Si Si O O Si O O O O O Si Si O Si Si O Si Si Si O O O O O O O O O O Hf Hf Hf Hf Hf O Hf O O Hf Hf O O O O O O O O Hf O O O Hf Hf O Hf O O Hf Hf O Hf O O Hf O O O O O O Hf O O Hf Hf Hf O O Hf Hf Hf O Hf O O O O O O O O O Sr O O Sr O Sr Li O Li O Li Sr Li O", "tags": "01000010101100001000110010110110011101110110101010101000111111100011011021212121222121112212122222112212122111122221211112211211211122221111122111111111111111", "positions_angstrom": [[1.927, 1.31, 7.646], [7.277, 2.01, 13.566], [3.949, 4.829, 5.874], [0.362, 1.265, 5.525], [1.901, 1.433, 6.013], [4.692, 8.739, 5.39], [7.324, 8.133, 9.991], [2.369, 4.428, 6.004], [9.886, 3.967, 11.529], [0.579, 6.617, 7.448], [1.641, 5.115, 11.773], [3.138, 5.289, 12.308], [9.398, 4.539, 7.225], [5.057, 4.369, 8.075], [8.849, 8.543, 6.07], [2.846, 0.21, 5.498], [0.277, 9.52, 12.163], [0.757, 1.27, 8.762], [10.086, 7.746, 5.349], [2.122, 8.178, 5.869], [6.143, 10.109, 14.316], [7.188, 6.649, 12.129], [7.41, 8.107, 5.437], [7.438, 3.297, 8.451], [5.686, 2.634, 10.129], [5.612, 6.641, 6.684], [4.622, 8.03, 9.591], [2.159, 8.324, 10.776], [5.364, 5.053, 6.644], [1.555, 2.447, 12.161], [3.192, 2.314, 12.297], [6.166, 9.104, 7.508], [8.04, 3.655, 6.974], [9.756, 1.414, 11.882], [0.364, 5.275, 9.555], [8.778, 7.831, 9.196], [9.86, 1.13, 7.957], [9.74, 10.601, 12.868], [3.678, 1.37, 11.063], [0.584, 2.536, 9.729], [2.357, 2.89, 5.451], [10.056, 8.49, 9.888], [7.243, 6.472, 10.549], [6.804, 4.389, 6.163], [0.194, 2.582, 11.293], [1.598, 4.3, 7.46], [4.514, 8.698, 12.109], [5.981, 8.136, 6.201], [6.087, 0.503, 11.782], [1.528, 5.65, 5.25], [5.212, 1.171, 10.595], [9.491, 1.085, 6.37], [6.12, 3.874, 9.21], [8.904, 10.156, 5.919], [3.611, 9.394, 7.696], [0.962, 7.053, 5.931], [3.834, 3.812, 12.173], [8.567, 6.24, 9.558], [10.063, 6.631, 11.968], [1.075, 10.53, 9.765], [6.358, 5.173, 10.148], [6.931, 0.515, 13.244], [3.745, 7.888, 10.981], [8.875, 8.168, 7.644], [4.966, 9.235, 8.587], [0.256, 5.11, 7.963], [3.857, 6.296, 11.254], [0.179, 5.408, 11.176], [3.306, 9.262, 6.097], [0.801, 9.198, 10.635], [5.282, 0.088, 9.406], [8.444, 2.309, 6.15], [2.896, 7.326, 22.021], [2.907, 0.887, 18.443], [2.892, 2.077, 22.024], [3.895, 3.312, 16.154], [6.393, 9.766, 22.079], [0.932, 3.669, 16.805], [4.64, 2.116, 20.069], [8.226, 9.996, 12.751], [9.894, 5.955, 20.549], [4.644, 3.37, 21.654], [1.145, 8.618, 21.651], [9.934, 5.093, 16.393], [8.142, 8.619, 21.651], [6.187, 3.333, 17.772], [1.097, 7.61, 17.9], [9.901, 1.19, 18.271], [8.143, 2.119, 20.069], [1.144, 3.368, 21.652], [1.333, 2.106, 18.033], [2.894, 9.767, 22.083], [2.95, 9.161, 14.486], [1.145, 4.84, 20.263], [1.14, 2.118, 20.067], [2.894, 4.518, 22.081], [9.892, 7.323, 22.021], [8.141, 7.368, 20.066], [4.857, 8.655, 16.249], [2.947, 9.885, 16.259], [6.392, 7.325, 22.021], [9.894, 4.514, 22.074], [2.895, 8.638, 17.88], [2.896, 0.705, 20.554], [9.857, 10.198, 16.568], [6.393, 2.076, 22.024], [6.393, 5.955, 20.55], [8.517, 3.816, 17.033], [9.943, 6.242, 18.331], [8.194, 7.648, 17.909], [4.502, 2.177, 17.822], [8.143, 10.092, 20.263], [6.394, 0.705, 20.554], [9.894, 9.763, 22.075], [6.394, 4.517, 22.078], [7.935, 2.157, 17.952], [4.641, 7.366, 20.064], [1.32, 0.863, 16.412], [4.585, 0.703, 16.406], [2.913, 3.464, 18.422], [10.01, 4.554, 14.551], [4.643, 4.84, 20.264], [4.643, 8.617, 21.651], [8.182, 6.299, 16.319], [6.224, 4.718, 14.79], [8.144, 3.37, 21.652], [6.382, 10.079, 16.543], [6.592, 4.97, 16.667], [4.644, 10.09, 20.265], [2.854, 6.208, 18.459], [2.846, 4.837, 16.942], [4.704, 7.508, 17.93], [9.895, 0.705, 20.552], [1.147, 10.091, 20.265], [2.894, 5.954, 20.551], [8.143, 4.841, 20.262], [6.319, 0.889, 18.358], [8.23, 8.962, 16.252], [6.476, 6.221, 18.395], [9.894, 8.87, 18.199], [1.277, 6.213, 16.328], [9.894, 2.073, 22.024], [1.143, 7.366, 20.067], [4.635, 5.954, 16.601], [1.052, 2.485, 14.629], [8.064, 0.943, 16.406], [0.879, 8.828, 16.192], [7.958, 4.28, 13.265], [3.487, 1.691, 13.712], [1.257, 7.496, 14.096], [4.089, -0.267, 13.428], [10.146, 10.846, 14.384], [8.693, 7.765, 12.441], [6.457, 8.731, 18.124], [4.945, 3.065, 14.608], [5.117, 7.3, 14.215], [6.212, 9.1, 11.327], [3.15, 5.906, 13.781]]}, "run_times": ["melt and quench of 2 cells with the learned potential PET-MAD, 64 runs (158 atoms): 2,682 to 5,552 s each on 4 vCPUs (AMD EPYC, Intel Xeon).", "r²SCAN relaxation, 128 runs (158 atoms): 75 to 1,528 s each on 16 vCPUs (AMD EPYC, Intel Xeon).", "HSE06 single point, 4 runs (158 atoms): 374 to 922 s each on 16 vCPUs (AMD EPYC, Intel Xeon)."]}